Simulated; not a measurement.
{"formula": "La4AsSe3", "space_group": "Pm-3m", "property": "orbital make-up of the electronic states", "method": {"name": "r²SCAN+rVV10, with Löwdin's projections of the states", "program": "our DFT code", "known_error": "In our tests on 61 crystals, our DFT code and VASP agreed within 0.05 eV on a centre and 1 point on a share nine times in ten, but another choice of orbitals often changes a share by 10 to 60% of itself, and typically moves a centre by 0.1 eV, or by 0.3 for an early metal's d and 0.7 for a metal's p."}, "notes": ["Our DFT code projects the states on free atoms' orbitals, made orthogonal by Löwdin's method, and our own script averages over energy, so counts and shares are approximate.", "A shell's centre is the mean energy of the middle 80% of its filled states, over all its element's atoms, and its marks are the means around their 10% and 90% points. Its count includes its share of the bonds, so a formally empty shell has one too.", "Energies are from the Fermi level, and states are counted down to −12 eV, or −17 for La 5d, As 4s, As 4p and Se 4p. A shell may have gaps between its marks, so its centre is a mean and needn't be a level. Weight in a distant band can pull a mark far out, and the centre too.", "Densities of states are of both spins, and are converged to about 5%, except beside narrow peaks and in dips. Those at the Fermi level are averaged over about 0.1 eV, so beside a steep edge they take in its tail.", "The rest of the states lies in shells that aren't named, such as most elements' outer s, or in no orbital, as between the atoms. Most metals' empty p shells aren't projected on, so their neighbours' counts and shares take in part of that weight.", "The d shell of La is wide enough to take in part of the neighbours' states, so its weight in the filled states and at the Fermi level can be too high.", "The f shell of La is empty in the free atom, so its count is mixed in from other states, and its weight in the filled states and at the Fermi level depends much on the projection.", "These states are calculated without spin–orbit coupling, which would split Se 4p."], "structure": {"cell": {"a": 6.102}, "sites": [["La", "1a", 0, 0, 0], ["La", "3c", 0, 0.5, 0.5], ["As", "1b", 0.5, 0.5, 0.5], ["Se", "3d", 0.5, 0, 0]], "relaxed_in": "r²SCAN+rVV10", "starting_structure": "a calculated one from the Alexandria database"}, "values": {"filled_shells": {"La 5d": {"electrons_per_atom": 2.1, "centre_eV": null, "lower_mark_eV": null, "upper_mark_eV": -0.4}, "La 4f": {"electrons_per_atom": 0.2, "centre_eV": -2.29, "lower_mark_eV": -4.6, "upper_mark_eV": -0.1}, "As 4s": {"electrons_per_atom": 1.5, "centre_eV": -10.65, "lower_mark_eV": -11.0, "upper_mark_eV": -10.3}, "As 4p": {"electrons_per_atom": 3.8, "centre_eV": -2.74, "lower_mark_eV": -3.4, "upper_mark_eV": -2.0}, "Se 4p": {"electrons_per_atom": 4.4, "centre_eV": -4.42, "lower_mark_eV": -5.2, "upper_mark_eV": -3.7}}, "states_at_the_fermi_level_per_eV_per_atom": 0.49, "mean_states_per_eV_per_atom_in_ranges_from_the_fermi_level": {"−1.5 to 0 eV": 0.25, "−0.3 to 0 eV": 0.41, "0 to 0.3 eV": 0.61, "0 to 1.5 eV": 1.17}, "shares_at_the_fermi_level_percent": {"La 5d": 71, "La 4f": 17, "Se 4p": 4, "As 4p": 3, "the rest": 5}, "states_at_the_fermi_level_per_eV_per_atom_of_its_element": {"La 5d": 0.69, "La 4f": 0.17, "As 4s": 0.003, "As 4p": 0.099, "Se 4p": 0.057}}, "ground_state": {"method": "r²SCAN+rVV10", "program": "our DFT code", "energy_above_hull_meV_per_atom": 0, "magnetic_order": "none"}, "notes_on_the_results": {"notes": ["Part of La 5d lies far down, among the s bands, which pull its lower mark down to −9.0 eV, and can pull its centre too, which comes out at −3.23 eV, so neither is given as a value.", "Within 1.5 eV of the Fermi level the density of states, per eV and atom and averaged over about 0.1 eV, is highest (5.26) at the upper end of that range. Within 1.5 eV of the Fermi level it is lowest (0.033) at the lower end of that range."]}, "run_times": {"this_property": ["Our DFT code, r²SCAN+rVV10 single point with density of states (8 atoms, 6×6×6 k-mesh, 11×11×11 k-mesh for the density of states): 46 s on 4 vCPUs (Intel Xeon)."]}}